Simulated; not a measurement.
{"formula": "YScP2", "space_group": "P4/mmm", "property": "band gap", "method": {"name": "HSE06, without phonons or spin–orbit coupling", "program": "dft", "known_error": "In our tests HSE06 closed several narrow gaps, of up to 0.3 eV, and an optical one of 0.75 eV. A zero can also be false where the real crystal has a lower symmetry."}, "values": {"band_gap_eV": 0.0}, "structure": {"cell": {"a": 3.904, "c": 5.513}, "sites": [["Y", "1a", 0, 0, 0], ["Sc", "1d", 0.5, 0.5, 0.5], ["P", "1b", 0, 0, 0.5], ["P", "1c", 0.5, 0.5, 0]], "relaxed_in": "r²SCAN", "starting_structure": "a calculated one from the Alexandria database"}, "ground_state": {"method": "r²SCAN", "program": "dft", "energy_above_hull_meV_per_atom": 55, "band_gap_eV": 0.0, "magnetic_order": "none"}, "run_times": {"this_property": ["HSE06 single point with band energies (4 atoms, 245 k-points, bands at 7 k-points): 12 s on 16 vCPUs (AMD EPYC)."]}}